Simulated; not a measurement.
{"formula": "GdB6O9(OH)3", "space_group": "R3c", "property": "relaxed structure and formation energy", "method": {"name": "r²SCAN", "program": "dft", "known_error": "On oxides and halides in our tests, it missed measured formation enthalpies by 0.07 eV per atom and volumes by 1% on average. Its competing phases and elements may have used any of our builds. Put on one zero, their energies agreed within 0.13 meV per atom in nine of ten, but about one magnetic run in fifty ended in another state."}, "notes": ["A learned potential took the relaxation's first steps, and DFT finished it. No distortion of lower symmetry was looked for, except any that an order of spins or orbitals brings, so the crystal may be unstable against one.", "The hull is built from a list of measured and predicted phases of these elements, in the same method. Most of those were relaxed by a learned potential and then loosely by DFT, which in a few left the potential's cell as it was.", "A label such as B1 counts that element's sites, in the structure's order.", "Our list of phases has no other structure of this formula, so none was compared.", "The gap in r²SCAN is typically 20 to 30% too narrow, by our tests.", "r²SCAN can choose the wrong magnetic order, or give one to a crystal that really has none."], "caution": "Some of these results are doubtful; see the notes after them.", "structure": {"cell": {"a": 8.434, "c": 20.689}, "sites": [["Gd", "6a", 0, 0, -0.0001], ["H", "18b", 0.0837, 0.5347, 0.0531], ["B", "18b", -0.0003, 0.2935, 0.5836], ["B", "18b", 0.0985, 0.4245, 0.8012], ["O", "18b", 0.0659, 0.2418, 0.9261], ["O", "18b", 0.0921, 0.2262, 0.0833], ["O", "18b", 0.0919, 0.3431, 0.1855], ["O", "18b", 0.1397, 0.3356, 0.3006]], "relaxed_in": "r²SCAN", "before_relaxation": {"source": "a guess, made by putting other elements into another crystal's structure, and relaxing or resizing it with learned potentials", "space_group": "R3c", "cell": {"a": 8.537, "c": 20.654}, "sites": [["Gd", "6a", 0, 0, 0], ["H", "18b", 0.084, 0.539, 0.0538], ["B", "18b", 0.0019, 0.2917, 0.5836], ["B", "18b", 0.0991, 0.4246, 0.8011], ["O", "18b", 0.0592, 0.2387, 0.9265], ["O", "18b", 0.0904, 0.2239, 0.0833], ["O", "18b", 0.0903, 0.3458, 0.1848], ["O", "18b", 0.1413, 0.3393, 0.3006]]}}, "values": {"formation_energy_eV_per_atom": -2.463, "energy_above_hull_meV_per_atom": 0, "cohesive_energy_eV_per_atom": 6.2, "band_gap_eV": 5.27, "gap_is_direct": false, "least_direct_gap_eV": 5.32, "density_g_per_cm3": 3.26, "volume_Å3_per_atom": 9.65, "magnetic_order": "ferromagnetic", "kind_of_order_is_decided_in_this_method": false, "net_moment_μB_per_formula_unit": 7.0, "dimensions_of_bonding": 3, "is_polar": true, "nearest_neighbours_Å": {"H–O": 0.98, "B–O": 1.36, "Gd–O": 2.38}, "neighbours": {"Gd": "9 O (3 at 2.38, 3 at 2.39 and 3 at 2.49 Å)", "H": "1 O at 0.98 Å, facing 1 O at 1.89 Å (O–H···O 149°)", "B1": "4 O (1 at 1.45, 2 at 1.47 and 1 at 1.50 Å)", "B2": "3 O (1 at 1.36, 1 at 1.37 and 1 at 1.38 Å)", "O1": "1 H at 0.98 Å, 1 B at 1.45 Å and 1 Gd at 2.38 Å", "O2 and O3": "2 B at 1.37 to 1.50 Å (126 to 133° apart) and 1 Gd at 2.39 to 2.49 Å", "O4": "2 B at 1.36 and 1.47 Å (121° apart)"}, "lowest_mixture_of_other_formulas": [{"formula": "GdB5O9", "space_group": "P2_1/c", "share_of_atoms": 0.409, "formation_energy_eV_per_atom": -2.822, "structure_is_by_analogy": true}, {"formula": "HBO2", "space_group": "P2_1/c", "share_of_atoms": 0.327, "formation_energy_eV_per_atom": -2.009, "structure_is_from": "the Materials Project"}, {"formula": "Gd2B6O10(OH)4·H2O", "space_group": "C2/c", "share_of_atoms": 0.264, "formation_energy_eV_per_atom": -2.381, "structure_is_by_analogy": true}], "energy_above_that_mixture_meV_per_atom": -23}, "notes_on_the_results": {"notes": ["The lowest orders that were compared lie within 1 meV per magnetic atom of each other, so in this method the crystal would order only below about 10 K, if at all, unless other pairs of spins couple more strongly.", "Through its 9 O, Gd shares edges with 3 B, and corners with 9 B. Through its 4 O, B1 shares an edge with 1 Gd, and corners with 1 Gd and 3 B (B–O–B 121 to 133°). Through its 3 O, B2 shares corners with 2 Gd and 3 B (B–O–B 121 to 133°).", "The formation energy is relative to ferromagnetic hcp Gd, H₂ molecules, α-rhombohedral B and O₂ molecules.", "The relaxed crystal is itself among the listed phases, one built by analogy with a form of YH₃B₆O₁₂.", "The magnetic order is undecided, since the lowest states are too close to rank with confidence.", "The band gap runs from the top of the valence bands at a point near k = (0.14, 0.14, 0) in the majority spin to the bottom of the conduction bands at Γ in the other. At their nearest, the two edges' k-points lie 0.21 Å⁻¹ apart. The least direct gap within one spin lies at a point near k = (0.14, 0.14, 0). Here k is in the reciprocal axes of the conventional cell."]}, "run_times": {"relaxation_and_ground_state": ["The learned potential PET-OMat, first guess at the structure, which DFT may not use (44 atoms): 18 s on 4 vCPUs (AMD EPYC).", "r²SCAN single point, 7 runs (spin-polarised): from 7 s (44 atoms, 32 k-points, light settings) to 30 s (44 atoms, 98 k-points) on 16 vCPUs, summing to 2.2 min.", "r²SCAN single point, 2 runs (44 atoms, 16 k-points, spin-polarised, light settings): 31 to 32 s each on 4 vCPUs (Intel Xeon).", "r²SCAN relaxation (44 atoms, 3×3×3 k-mesh, spin-polarised, 7 steps): 28 s on 16 vCPUs (Intel Xeon).", "r²SCAN single point with band energies, 2 runs (44 atoms, 98 k-points, spin-polarised): 23 s (bands at 15 k-points) and 72 s (bands at 36 k-points) on 16 vCPUs.", "Together these used 73 vCPU-minutes."]}}